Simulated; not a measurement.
{"formula": "CoSnTeO6", "space_group": "P-31c", "property": "band gap and magnetic moments under pressure", "method": {"name": "r²SCAN+U (U = 2.3 eV on Co), from cells of slightly less and more volume with the shape and atoms relaxed, at 0 K", "program": "dft", "known_error": "In our tests of r²SCAN on nine mostly stiff crystals without moments, the gap's dE/d ln V was on average 1.0 eV from the measured one and its dE/dP 7 meV per GPa, though a soft crystal's error per GPa can be many times that, and those tests say nothing of a magnet's slopes."}, "notes": ["The slopes leave out spin–orbit coupling, which can change them.", "The remaining notes are on the crystal's structure and ground state.", "In our tests on oxides, the gap in r²SCAN with a U missed measured ones by 0.5 eV on average, and was about as often too wide as too narrow.", "r²SCAN+U can choose the wrong magnetic order, or give one to a crystal that really has none."], "caution": "Some of these results are doubtful; see the notes after them.", "values": {"gap_slope_with_pressure_meV_per_GPa": 3.0, "gap_slope_with_log_volume_eV": -0.39, "least_direct_gap_slope_with_log_volume_eV": 0.48, "log_moment_slope_with_log_volume": 0.01, "hydrostatic_bulk_modulus_GPa": 130}, "structure": {"cell": {"a": 5.216, "c": 8.913}, "sites": [["Co", "2b", 0, 0, 0], ["Sn", "2c", "1/3", "2/3", 0.25], ["Te", "2d", "2/3", "1/3", 0.25], ["O", "12i", 0.0189, 0.3603, 0.631]], "relaxed_in": "r²SCAN+U (U = 2.3 eV on Co)", "starting_structure": "a calculated one from the Alexandria database"}, "ground_state": {"method": "r²SCAN+U", "program": "dft", "energy_above_hull_meV_per_atom": 63, "band_gap_eV": 2.26, "band_gap_with_spin_orbit_eV": 2.27, "magnetic_order": "antiferromagnetic"}, "notes_on_the_results": {"notes": ["With 2% less and more volume (steps of 0.02 in ln V), and the shape and atoms relaxed, in the same magnetic order, the pressure changes by +2.73 and −2.46 GPa, which is a bulk modulus of 130 GPa. Each 1% of volume changes a by 0.18% and c by 0.63%.", "The r²SCAN+U gap changes by +6 meV when squeezed and by −9 meV when stretched, so dE/d ln V is −0.39 eV and dE/dP is 3.0 meV per GPa.", "The least direct gap changes by −9 meV when squeezed and by +11 meV when stretched, so its dE/d ln V is 0.48 eV and its dE/dP is −3.7 meV per GPa.", "The integral of the spin density's size, which is 0.33 μB per atom, changes by −0.02% when squeezed and by +0.02% when stretched, so d ln m/d ln V is 0.01.", "A slope of under 1 eV in the volume is within the method's error, so even its sign is unsure."]}, "run_times": {"this_property": ["r²SCAN+U relaxation in a fixed cell, 5 runs (18 atoms, 245 k-points, spin-polarised): from 24 s (2 steps) to 41 s (4 steps) on 16 vCPUs (AMD EPYC), summing to 2.6 min.", "r²SCAN+U single point with band energies, 3 runs (18 atoms, 245 k-points, bands at 31 k-points, spin-polarised): 18 to 21 s each on 16 vCPUs (AMD EPYC), summing to 57 s.", "Together these used 57 vCPU-minutes."]}}